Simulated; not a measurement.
{"formula": "AgInSe2", "space_group": "I-42d", "property": "the gap and the moments in a hybrid functional", "method": {"name": "a hybrid functional, starting from the crystal as relaxed in r²SCAN+rVV10", "program": "dft", "settings": {"hybrid": "r2SCANh"}, "run_in": "r²SCANh", "as_run": ["The DFT code calculated the crystal as relaxed in r²SCAN+rVV10, with no atom moved, in r²SCANh, which has 10% exact exchange at every range, with the rest of exchange and correlation from r²SCAN."], "in_general": "Bands and any moments are made self-consistent in the hybrid from the ground state's magnetic order, with atoms held and without spin–orbit coupling. The less a crystal screens, the more exact exchange it needs. In our tests against 125 nonmagnetic solids' measured gaps, HSE06 was mostly nearer where PBE0 gave under 5 eV, which averaged 0.5 too wide. PBE0 was nearer above. Beyond 6.5 eV both fell short. The DFT code gives the levels and the moments, and our own scripts find the band edges among them."}, "notes": ["The DFT code calculated the crystal as relaxed in r²SCAN+rVV10, with no atom moved, in r²SCANh, which has 10% exact exchange at every range, with the rest of exchange and correlation from r²SCAN."], "values": {"band_gap_by_r²SCANh_in_eV": 0.94}, "structure": {"cell": {"a": 6.124, "c": 11.774}, "sites": [["Ag", "4a", 0, 0, 0], ["In", "4b", 0, 0, 0.5], ["Se", "8d", 0.2556, 0.25, 0.125]], "relaxed_in": "r²SCAN+rVV10", "starting_structure": "a measured one from the Crystallography Open Database"}, "notes_on_the_results": {"notes": ["Band gap (r²SCANh): 0.94 eV, direct, at Γ. r²SCAN+rVV10's own gap is 0.36 eV, and direct."]}, "run_times": {"this_calculation": ["r²SCANh single point, 2 runs (8 atoms, 75 k-points): 21 to 27 s each on 16 vCPUs (AMD EPYC).", "r²SCANh single point with band energies (8 atoms, 75 k-points, bands at 1 k-point): 1.9 min on 16 vCPUs (Intel Xeon).", "Together these used 43 vCPU-minutes."]}}